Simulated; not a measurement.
{"formula": "Ba4Rh2AgZn", "space_group": "P-6m2", "property": "electric field gradients and quadrupole couplings", "method": {"name": "r²SCAN+rVV10", "program": "dft", "known_error": "In our tests on 74 crystals, 83 quadrupole couplings of various elements lay typically 10% from the measured ones, and within 25% four times in five, though small ones can be far off."}, "notes": ["The gradients are for atoms at rest. Vzz is the tensor's principal value of largest size. A coupling is the size of eQVzz/h, for the isotope's tabulated quadrupole moment Q (Stone, IAEA, INDC(NDS)-0833, 2021). A site's number counts its element's sites in the structure's order."], "structure": {"cell": {"a": 4.527, "c": 16.816}, "sites": [["Ba", "2g", 0, 0, 0.3779], ["Ba", "2h", "1/3", "2/3", 0.1217], ["Rh", "1e", "2/3", "1/3", 0], ["Rh", "1f", "2/3", "1/3", 0.5], ["Ag", "1a", 0, 0, 0], ["Zn", "1d", "1/3", "2/3", 0.5]], "relaxed_in": "r²SCAN+rVV10", "starting_structure": "a calculated one from the Open Quantum Materials Database"}, "values": {"sites": {"Ba1": {"Vzz_1e21_V_per_m2": -3.7, "asymmetry": 0.0, "isotope": "137Ba", "quadrupole_coupling_size_MHz": 21.1, "highest_NQR_line_MHz": 10.6}, "Ba2": {"Vzz_1e21_V_per_m2": -4.18, "asymmetry": 0.0, "isotope": "137Ba", "quadrupole_coupling_size_MHz": 23.9, "highest_NQR_line_MHz": 11.9}, "Rh1": {"Vzz_1e21_V_per_m2": 6.27, "asymmetry": 0.0}, "Rh2": {"Vzz_1e21_V_per_m2": 7.02, "asymmetry": 0.0}, "Ag": {"Vzz_1e21_V_per_m2": 12.0, "asymmetry": 0.0}, "Zn": {"Vzz_1e21_V_per_m2": 8.22, "asymmetry": 0.0, "Vzz_axis": "along c", "isotope": "67Zn", "quadrupole_coupling_size_MHz": 24.3, "highest_NQR_line_MHz": 7.28}}}, "ground_state": {"method": "r²SCAN+rVV10", "program": "dft", "energy_above_hull_meV_per_atom": 52, "magnetic_order": "none"}, "notes_on_the_results": {"notes": ["At Ba1, Ba2, Rh1, Rh2 and Ag, a coarser mesh of k-points may change the gradient by up to a quarter, or by 0.04 × 10²¹ V/m² where it is small."]}, "run_times": {"this_property": ["r²SCAN+rVV10 single point with electric field gradients, 2 runs (8 atoms): 25 s (784 k-points) and 36 s (1,620 k-points) on 16 vCPUs (AMD EPYC)."]}}